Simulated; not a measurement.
{"formula": "Co4PtIn5", "space_group": "P4/mmm", "property": "magnetic ground state among collinear orders", "method": {"name": "r²SCAN", "program": "dft", "known_error": "On metals of V to Ni other than oxides and halides in our tests, it told rightly whether a magnet has a net moment or is an antiferromagnet in 82 of 96, made strong magnets' net moments 14% too large on average, and gave moments to 13 of 22 that have no magnetic order. Its competing phases and elements may have used any of our builds. Put on one zero, their energies agreed within 0.13 meV per atom in nine of ten, but about one magnetic run in fifty ended in another state."}, "notes": ["The moments are spins alone, and a site's is that within a sphere whose radius is about 0.4 of its atom's shortest bond.", "A label such as Co1 counts that element's sites, in the structure's order.", "The values with spin–orbit coupling rest on a further run, with no atom moved and the spins started along c. All the others leave it out.", "r²SCAN puts the magnetic metals Cr, Fe and Co too low in energy beside many of their compounds, so one that has been made can seem unstable, most of all where that element is among its competing phases.", "Plain r²SCAN's moments in the antiferromagnetic metals that we tested were about right where the measured ones are large, but 1 to 2 μB too high where those are about 2 μB or less. Plain r²SCAN also gives moments, small or large, to many metals that have no magnetic order."], "caution": "Some of these results are doubtful; see the notes after them.", "structure": {"cell": {"a": 3.157, "c": 15.84}, "sites": [["Co", "2g", 0, 0, 0.2056], ["Co", "2g", 0, 0, 0.4029], ["Pt", "1a", 0, 0, 0], ["In", "1d", 0.5, 0.5, 0.5], ["In", "2h", 0.5, 0.5, 0.1095], ["In", "2h", 0.5, 0.5, 0.3045]], "relaxed_in": "r²SCAN", "starting_structure": "a guess, made by putting other elements into a known structure and scaling its cell"}, "values": {"magnetic_order": "antiferromagnetic", "kind_of_order_is_decided_in_this_method": true, "net_moment_μB_per_formula_unit": 0.0, "site_moments_μB": {"Co1": [1.3, -1.3], "Co2": [1.28, -1.28]}, "with_spin_orbit": {"sizes_of_spin_moments_μB": {"Co": 1.28}}, "without_it_on_the_same_k_points": {"sizes_of_spin_moments_μB": {"Co": 1.28}}, "list_of_orders": [{"order": "spins opposed in all of the Co1–Co2 pairs at 3.07 Å, all of the Co2–Co2 pairs at 3.08 Å, none of the Co1–Co1 pairs at 3.15 Å and none at 6.48 Å", "energy_meV_per_magnetic_atom": -11.7}, {"order": "spins opposed in none of the Co1–Co2 pairs at 3.07 Å, all of the Co2–Co2 pairs at 3.08 Å, none of the Co1–Co1 pairs at 3.15 Å and none at 6.48 Å", "energy_meV_per_magnetic_atom": -10.2}, {"order": "spins opposed in half of the Co1–Co2 pairs at 3.07 Å, all of the Co2–Co2 pairs at 3.08 Å, none of the Co1–Co1 pairs at 3.15 Å and none at 6.48 Å", "energy_meV_per_magnetic_atom": -9.8}, {"order": "the ground state's order (spins opposed in none of the Co1–Co2 pairs at 3.07 Å, all of the Co2–Co2 pairs at 3.08 Å, half of the Co1–Co1 pairs at 3.15 Å and none at 6.48 Å)", "energy_meV_per_magnetic_atom": -5.1}, {"order": "parallel spins", "energy_meV_per_magnetic_atom": 0}]}, "ground_state": {"method": "r²SCAN", "program": "dft", "energy_above_hull_meV_per_atom": 237}, "notes_on_the_results": {"notes": ["By their coarse meshes of k-points, the list's energies can be several meV off.", "Spins are opposed in all of the Co2–Co2 pairs at 3.08 Å and in none of the Co1–Co2 pairs at 3.13 Å.", "This is the lowest state found from 28 collinear starts. The list's distances and energies, per Co, are from rougher runs with fewer k-points, on the structure relaxed from parallel spins. With the two compared states relaxed and with the full k-points, this state lies 15.2 meV per Co below parallel spins. The order that is lowest in the list ends 2.1 meV per Co above this one. The list leaves out further states, from −8.0 up.", "In its magnetic order, a distortion strains the crystal by up to 1.8%, which is averaged out in the structure that is given."]}}